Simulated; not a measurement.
{"formula": "PtAs2", "space_group": "Pa-3", "property": "electronic permittivity and Born charges", "method": {"name": "HSE06 perturbation theory, with the ions held, on the structure from r²SCAN", "program": "dft", "known_error": "In our tests of HSE06 on 19 crystals without moments, the electronic permittivity was typically 2% from the measured one, and at worst 35% too low."}, "notes": ["The structure's stability wasn't tested in HSE06.", "The values leave out spin–orbit coupling."], "caution": "Some of these results are doubtful; see the notes after them.", "structure": {"cell": {"a": 6.009}, "sites": [["Pt", "4a", 0, 0, 0], ["As", "8c", 0.384, 0.384, 0.384]], "relaxed_in": "r²SCAN", "starting_structure": "a measured one from the Crystallography Open Database"}, "values": {"electronic_permittivity": null, "refractive_index": null, "principal_refractive_indices": null, "birefringence": null, "reflectance_below_the_gap": null, "electronic_polarisability_Å3_per_formula_unit": null, "electronic_permittivity_tensor": null, "born_charges_e": null}, "ground_state": {"method": "r²SCAN", "program": "dft", "energy_above_hull_meV_per_atom": 0, "magnetic_order": "none"}, "notes_on_the_results": {"notes": ["The numbers that follow are only as calculated, and are too unsure to count as results. The response to a field didn't converge with the k-points of our usual mesh, and no finer one was run. The DFT code puts the error of ε∞ at 8.", "Electronic permittivity ε∞, with the ions held: 21.88. Well below the gap and above the vibrations, the mean gives a refractive index of 4.678.", "Born charges in e, as means over directions: Pt −3.74 (principal values −5.14, −3.03 and −3.03), As +1.87 (principal values +1.55, +1.55 and +2.50).", "Where the gap without exact exchange is narrow or closed, as it is here, HSE06's electronic permittivity can be far off.", "The remaining notes are on the crystal's structure and ground state.", "In r²SCAN, a gap as narrow as this crystal's is often half the real one, or less."]}, "run_times": {"this_property": ["HSE06 single point (12 atoms, 54 k-points): 20 s on 16 vCPUs (AMD EPYC).", "HSE06 DFPT permittivity and Born charges with their ground state (12 atoms, 54 k-points, 96-point k-mesh for the field's response in a reduced basis, 2×2×2 k-mesh for the exact exchange in that response): 12 min on 32 vCPUs (AMD EPYC).", "Together these used 6.2 vCPU-hours."]}}